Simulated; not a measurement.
{"formula": "Ni21Zn2B20", "space_group": "I4/mmm", "property": "orbital make-up of the electronic states", "method": {"name": "r²SCAN, with Löwdin's projections of the states", "program": "our DFT code", "known_error": "In our tests on 61 crystals, our DFT code and VASP agreed within 0.05 eV on a centre and 1 point on a share nine times in ten, but another choice of orbitals often changes a share by 10 to 60% of itself, and typically moves a centre by 0.1 eV, or by 0.3 for an early metal's d and 0.7 for a metal's p."}, "notes": ["Our DFT code projects the states on free atoms' orbitals, made orthogonal by Löwdin's method, and our own script averages over energy, so counts and shares are approximate.", "A shell's centre is the mean energy of the middle 80% of its filled states, over all its element's atoms, and its marks are the means around their 10% and 90% points. Its count includes its share of the bonds, so a formally empty shell has one too.", "In our tests against measurement (in arXiv:1505.05245 and arXiv:2007.11150), r²SCAN put the d states of Zn and Cd 1.6 to 3.2 eV too high.", "Energies are from the Fermi level, and states are counted down to −12 eV, or −17 for Zn 3d and B 2p. A shell may have gaps between its marks, so its centre is a mean and needn't be a level. Weight in a distant band can pull a mark far out, and the centre too.", "Densities of states are of both spins, and are converged to about 5%, except beside narrow peaks and in dips. Those at the Fermi level are averaged over about 0.1 eV, so beside a steep edge they take in its tail.", "The rest of the states lies in shells that aren't named, such as most elements' outer s, or in no orbital, as between the atoms. Most metals' empty p shells aren't projected on, so their neighbours' counts and shares take in part of that weight."], "structure": {"cell": {"a": 7.139, "c": 14.147}, "sites": [["Ni", "2a", 0, 0, 0], ["Ni", "4d", 0, 0.5, 0.25], ["Ni", "4e", 0, 0, 0.3615], ["Ni", "8f", 0.25, 0.25, 0.25], ["Ni", "8j", 0.2403, 0.5, 0], ["Ni", "16n", 0, 0.2997, 0.1007], ["Zn", "4e", 0, 0, 0.1896], ["B", "8h", 0.2017, 0.2017, 0], ["B", "16m", 0.2065, 0.2065, 0.3942], ["B", "16n", 0, 0.3003, 0.3453]], "relaxed_in": "r²SCAN", "starting_structure": "a measured one from the Crystallography Open Database"}, "values": {"filled_shells": {"Ni 3d": {"electrons_per_atom": 8.8, "centre_eV": -2.46, "lower_mark_eV": -4.9, "upper_mark_eV": -0.9}, "Zn 3d": {"electrons_per_atom": 10.0, "centre_eV": -7.59, "lower_mark_eV": -7.8, "upper_mark_eV": -7.1}, "B 2p": {"electrons_per_atom": 2.8, "centre_eV": -6.05, "lower_mark_eV": -10.6, "upper_mark_eV": -2.0}}, "states_at_the_fermi_level_per_eV_per_atom": 0.27, "mean_states_per_eV_per_atom_in_ranges_from_the_fermi_level": {"−1.5 to 0 eV": 0.91, "−0.3 to 0 eV": 0.4, "0 to 0.3 eV": 0.24, "0 to 1.5 eV": 0.2}, "shares_at_the_fermi_level_percent": {"Ni 3d": 69, "B 2p": 24, "the rest": 6}, "states_at_the_fermi_level_per_eV_per_atom_of_its_element": {"Ni 3d": 0.39, "Zn 3d": 0.005, "B 2p": 0.14}}, "ground_state": {"method": "r²SCAN", "program": "our DFT code", "energy_above_hull_meV_per_atom": 0, "magnetic_order": "none"}, "notes_on_the_results": {"notes": ["Within 1.5 eV of the Fermi level the density of states, per eV and atom and averaged over about 0.1 eV, is highest (1.79) at −1.35 eV. It stays above half of that from −2.23 to −0.68 eV, which reaches beyond those 1.5 eV. Within 1.5 eV of the Fermi level it is lowest (0.15) at +0.55 eV."]}, "run_times": {"this_property": ["Our DFT code, r²SCAN single point with density of states (43 atoms, 6×6×6 k-mesh, 11×11×11 k-mesh for the density of states): 2.0 min on 16 vCPUs (AMD EPYC)."]}}